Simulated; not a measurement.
{"formula": "Bi3TeO7", "space_group": "C222_1", "property": "band gap", "method": {"name": "HSE06, without phonons or spin–orbit coupling, but for the values that name the coupling", "program": "dft", "known_error": "In our tests HSE06 closed several narrow gaps, of up to 0.3 eV, and an optical one of 0.75 eV. A zero can also be false where the real crystal has a lower symmetry."}, "notes": ["The calculation keeps the crystal's symmetry, so it could miss a gap that needs orbitals or charges to order, or atoms to pair."], "values": {"band_gap_eV": 0.0, "band_gap_with_spin_orbit_eV": 0.0}, "structure": {"cell": {"a": 7.931, "b": 10.955, "c": 7.758}, "sites": [["Bi", "4a", 0.0399, 0, 0], ["Bi", "8c", 0.2386, 0.2568, 0.7559], ["Te", "4a", 0.5036, 0, 0], ["O", "4b", 0, 0.1306, 0.25], ["O", "4b", 0, 0.5515, 0.25], ["O", "4b", 0, 0.8583, 0.25], ["O", "8c", 0.1711, 0.37, 0.0429], ["O", "8c", 0.2096, 0.3831, 0.4597]], "relaxed_in": "r²SCAN", "starting_structure": "a calculated one from the Alexandria database"}, "ground_state": {"method": "r²SCAN", "program": "dft", "energy_above_hull_meV_per_atom": 136, "band_gap_eV": 0.0, "band_gap_with_spin_orbit_eV": 0.0, "magnetic_order": "none"}, "notes_on_the_results": {"notes": ["When HSE06 is made self-consistent with spin–orbit coupling, there is still no gap.", "The remaining notes are on the crystal's structure and ground state.", "The ground state's Fermi level lies about 0.5 eV above a gap of about 0.7 eV, with 2 electrons between them for every 22 atoms."]}, "run_times": {"this_property": ["HSE06 single point with band energies (22 atoms, 48 k-points, bands at 8 k-points): 5.4 min on 16 vCPUs (Intel Xeon).", "r²SCAN+SOC single point with band energies (22 atoms, 105 k-points, with a search for the band edges over many further k-points): 2.0 min on 16 vCPUs (AMD EPYC).", "HSE06+SOC single point with band energies (22 atoms, 48 k-points, bands at 4 k-points): 28 min on 16 vCPUs (AMD EPYC).", "Together these used 9.3 vCPU-hours."]}}